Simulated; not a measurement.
{"formula": "RbCl", "space_group": "Fm-3m", "property": "the band gap in LAK, TASK, mTASK or HLE17, semilocal stand-ins for a hybrid", "method": {"name": "a meta-GGA made for gaps, starting from the crystal as relaxed in r²SCAN+rVV10", "program": "VASP 6.6.1", "settings": {"functional": "HLE17"}, "run_in": "HLE17", "in_general": "Each meta-GGA is self-consistent on the ground state's structure and magnetic order, without spin–orbit coupling. In our tests against measured gaps, mean errors for s–p semiconductors and wide-gap insulators were: TASK +0.1 and −0.5 eV, mTASK +0.4 and +0.5, LAK −0.2 and −2.4, HLE17 −0.3 and −1.7, and r²SCAN −0.6 and −2.5. All were low for oxides with empty d shells, and TASK averaged −0.7 in oxides and fluorides. VASP gives the levels, and our own scripts find the band edges. Any check in GPAW calls Libxc through a wrapper of our own for LAK and HLE17, and makes some of its PAW files afresh.", "caveats": ["HLE17's authors scaled its exchange and correlation empirically, partly to match semiconductors' measured band gaps, and this crystal may have been among those used."]}, "values": {"band_gap_in_HLE17_in_eV": 6.72, "excess_of_the_least_direct_gap_over_the_band_gap_in_HLE17_in_eV": 0}, "structure": {"cell": {"a": 6.547}, "sites": [["Rb", "4a", 0, 0, 0], ["Cl", "4b", 0.5, 0.5, 0.5]], "relaxed_in": "r²SCAN+rVV10", "starting_structure": "a measured one from the Crystallography Open Database"}, "notes_on_the_results": {"notes": ["Band gap in HLE17, by VASP, on the structure that r²SCAN+rVV10 gave: 6.72 eV, direct, at Γ.", "Band gap in r²SCAN+rVV10 itself, by our DFT code in the ground state: 5.53 eV, direct, at Γ."]}, "run_times": {"this_calculation": ["VASP, HLE17 ground state and band-edge search (2 atoms, 5×5×5 k-mesh): 54 s on 16 vCPUs (AMD EPYC)."]}}